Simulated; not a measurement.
{"formula": "Ba5Ca7", "space_group": "Pmm2", "property": "electric field gradients and quadrupole couplings", "method": {"name": "r²SCAN", "program": "dft", "known_error": "In our tests on 74 crystals, none a known magnet or with a U, 83 quadrupole couplings lay typically 10% from the measured ones, but small ones can be far off, and in four salts with nearly degenerate d orbitals Fe's Mössbauer splittings were mostly 1.6 to 3 times too large."}, "notes": ["The gradients are for atoms at rest. Vzz is the tensor's principal value of largest size. A coupling is the size of eQVzz/h, for the isotope's tabulated quadrupole moment Q (Stone, IAEA, INDC(NDS)-0833, 2021). A site's number counts its element's sites in the structure's order.", "The gradients are those of the magnetic state, whose order, uneven filling of the orbitals or slight distortion can give a site a gradient or an asymmetry that the structure's symmetry forbids. Where it makes a site's atoms differ, the largest is given. An NQR line leaves out the hyperfine field of that order, which would split it."], "caution": "The crystal's structure or ground state is in some doubt; see the notes after the results.", "values": {"sites": {"Ba1": {"Vzz_1e21_V_per_m2": 3.36, "asymmetry": 0.39, "Vzz_axis": "along a", "isotope": "137Ba", "quadrupole_coupling_size_MHz": 19.2, "highest_NQR_line_MHz": 9.83}, "Ba2": {"Vzz_1e21_V_per_m2": -3.7, "asymmetry": 0.53, "isotope": "137Ba", "quadrupole_coupling_size_MHz": 21.1, "highest_NQR_line_MHz": 11.0}, "Ba3": {"Vzz_1e21_V_per_m2": -4.72, "asymmetry": 0.68, "isotope": "137Ba", "quadrupole_coupling_size_MHz": 26.9, "highest_NQR_line_MHz": 14.5}, "Ca1": {"Vzz_1e21_V_per_m2": 0.58, "asymmetry": 0.52, "isotope": "43Ca", "quadrupole_coupling_size_MHz": 0.568, "highest_NQR_line_MHz": 0.118}, "Ca2": {"Vzz_1e21_V_per_m2": 0.38, "asymmetry": 0.69, "isotope": "43Ca", "quadrupole_coupling_size_MHz": 0.372, "highest_NQR_line_MHz": 0.076}, "Ca3": {"Vzz_1e21_V_per_m2": -0.4, "asymmetry": 0.23, "isotope": "43Ca", "quadrupole_coupling_size_MHz": 0.397, "highest_NQR_line_MHz": 0.085}, "Ca4": {"Vzz_1e21_V_per_m2": -0.3, "asymmetry": 0.39, "isotope": "43Ca", "quadrupole_coupling_size_MHz": 0.292, "highest_NQR_line_MHz": 0.062}, "Ca5": {"Vzz_1e21_V_per_m2": -0.6, "asymmetry": 0.39, "isotope": "43Ca", "quadrupole_coupling_size_MHz": 0.59, "highest_NQR_line_MHz": 0.124}}}, "structure": {"cell": {"a": 4.194, "b": 12.616, "c": 11.959}, "sites": [["Ba", "1a", 0, 0, 0], ["Ba", "2g", 0, 0.3378, 0.4751], ["Ba", "2h", 0.5, 0.168, 0.7328], ["Ca", "1a", 0, 0, 0.4617], ["Ca", "1d", 0.5, 0.5, 0.218], ["Ca", "1d", 0.5, 0.5, 0.7563], ["Ca", "2g", 0, 0.3394, 0.9961], ["Ca", "2h", 0.5, 0.1717, 0.2321]], "relaxed_in": "r²SCAN", "starting_structure": "a calculated one from the Alexandria database"}, "ground_state": {"method": "r²SCAN", "program": "dft", "energy_above_hull_meV_per_atom": 22, "magnetic_order": "ferrimagnetic", "kind_of_order_is_decided_in_this_method": false}, "notes_on_the_results": {"notes": ["At Ca1, Ca2, Ca3, Ca4 and Ca5, a coarser mesh of k-points may change the gradient by up to a quarter, or by 0.04 × 10²¹ V/m² where it is small.", "The remaining notes are on the crystal's structure and ground state.", "DFT often gives a metal weak moments that the real one lacks, so this one's may not be real."]}, "run_times": {"this_property": ["r²SCAN single point with electric field gradients, 2 runs (12 atoms, spin-polarised): 11 min (144 k-points) and 35 min (288 k-points) on 16 vCPUs."]}}